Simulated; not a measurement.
{"material": "amorphous SiO₂/largely crystalline HfO₂ with an oxide layer of 50% In and 50% Ti", "family": "dipole layers between amorphous silica and largely crystalline hafnia", "design": {"dopant": "In", "codopant": "Ti", "share": 50}, "added_cations_1e14_per_cm2": {"In": 3.63, "Ti": 3.63}, "method": "Learned potentials made this structure. NEP89 quenched the two films, and PET-MAD relaxed them, and then, with every mass set to 25 u, melted the middle of the stack at 5000 K, held it at 3200 K for 4.5 ps, cooled it to 1400 K in 9 ps and then to 100 K, and relaxed it. r²SCAN at 500 eV (PAW, Γ point, dipole correction) then relaxed it for up to 12 steps, towards 0.12 eV/Å. Atoms tagged 0 stayed where the potentials put them, and those tagged 2 moved as one body. The undoped stacks' and crystalline oxides' values were calculated beforehand in the DFT code, with the same PAW files. A threshold shift is the vacuum step of a blank, which is the same stack with a layer of HfO₂, less this stack's.", "check_against_measurements": "This method missed its check: for six elements, differences between mean shifts were 0.32 V off, where 0.25 was allowed and predicting no change gives 0.44. That supports a large change's direction, and not its size. The other quantities are unchecked. No measured shift was compared for In. Measured with Ti alone, in other stacks: about +0.25 V for 1 nm of its oxide (Maeng et al., Applied Physics Letters 96, 082905, 2010).", "limits": "There is no silicon channel, gate metal or fixed charge, and the layer was put at the interface by hand. The potentials have no explicit long-range electrostatics. PET-MAD's energies favour large dipoles more than r²SCAN's do, so it probably exaggerates differences between layers. The slab's free faces can set its gap. The melt's height is fixed by an assumed volume for each oxide, which the added thickness mostly repeats.", "note": "This is one small glass. Its step scatters from glass to glass by 0.6 to 1.2 V, depending on the layer, so only the mean of many is a prediction. A state's shares are as the DFT code divides it among the atoms, and another division would give other shares.", "zero_of_the_shifts": "The blank only adds HfO₂ to HfO₂, which should shift nothing, yet its vacuum step lies 0.26 ± 0.05 V from that of the stack with no layer, for an unknown cause. So the zero of these shifts is unsure by about that much, and those from the blank were mostly more negative than the measured ones. This layer's mean shift is negative from the blank and positive from the stack with no layer, so the calculation doesn't show which way it moves a threshold.", "threshold_shift_of_all_cells_V": {"mean": -0.048, "standard_error": 0.059, "cells": 126, "mean_from_the_stack_with_no_layer": 0.223}, "r2SCAN": {"vacuum_step_hafnia_less_silica_eV": -1.585, "slab_gap_eV": 3.364, "highest_filled_state_shares": {"O": 0.95, "Si": 0.0, "Hf": 0.03, "In": 0.0, "Ti": 0.02}, "lowest_empty_state_shares": {"O": 0.5, "Si": 0.03, "Hf": 0.05, "In": 0.36, "Ti": 0.06}, "threshold_shift_V": -0.117, "largest_force_left_eV_per_angstrom": 0.113, "dopants": {"In": {"effective_coordination_number": 4.54, "oxygen_bond_angstrom": 2.125, "share_of_its_oxygens_on_Si": 0.5, "share_of_its_oxygens_on_Hf": 0.67}, "Ti": {"effective_coordination_number": 4.34, "oxygen_bond_angstrom": 1.85, "share_of_its_oxygens_on_Si": 0.18, "share_of_its_oxygens_on_Hf": 0.76}}, "Si_O_Si_bridges": 42, "oxygens_on_one_Si": 12, "O_O_bonds": 0}, "structure_from_the_learned_potentials": {"cell_angstrom": [10.5, 10.5, 29.0], "elements": "O O O O O Si Si Si Si O Si Si O O O O O O O O Si Si O O Si Si O O O O Si O O Si Si O O Si O O Si Si Si Si O Si O O O O O O Si Si O O O Si O O O O O Si O O O O O Si O O Hf O Hf Hf Hf Hf O O O O O O O O O O O Hf O O O O O O O O O O O O O O Hf Hf Hf O O O O O Hf Hf Hf O O O O O Hf Hf Hf Hf Hf Hf O Hf O Hf Hf O O O O O Hf Hf O O Hf O O O O In O O O Ti In O O O In O O Ti O Ti O O O Ti In O", "tags": "0110100111100100111001010110001111000011111110111000011100000000001110012211112111212112212221211212122112122121212112121221222211221111212221121111111111111111111111", "positions_angstrom": [[1.5, 6.109, 8.62], [2.259, 2.596, 12.529], [9.75, 9.484, 11.94], [9.453, 1.032, 5.293], [9.847, 6.756, 16.603], [4.208, 8.184, 6.298], [9.647, 2.476, 6.088], [6.813, 6.158, 13.896], [0.716, 8.857, 11.585], [3.986, 9.524, 10.746], [7.765, 4.258, 9.574], [3.072, 6.487, 8.487], [7.533, 4.379, 7.989], [10.044, 6.214, 10.14], [8.498, 3.562, 5.675], [2.8, 2.696, 7.612], [2.658, 1.346, 10.096], [1.455, 4.346, 10.719], [5.742, 7.578, 11.258], [9.347, 2.106, 7.651], [7.524, 4.675, 6.403], [10.367, 4.736, 10.738], [7.769, 8.031, 7.732], [4.131, 4.069, 11.293], [6.704, 9.218, 7.762], [0.292, 7.13, 9.023], [7.315, 6.846, 15.264], [3.265, 4.152, 5.528], [8.193, 6.123, 6.018], [9.105, 8.671, 5.492], [2.63, 3.98, 11.8], [8.607, 2.82, 15.636], [9.056, 0.32, 9.798], [6.358, 0.828, 12.482], [9.963, 10.041, 5.804], [0.976, 9.902, 5.285], [5.645, 8.907, 6.577], [2.952, 1.328, 8.477], [5.132, 1.298, 11.445], [9.324, 3.828, 9.905], [7.278, 7.108, 11.13], [4.774, 8.232, 10.157], [8.555, 9.744, 10.92], [3.651, 5.56, 14.202], [0.735, 8.443, 9.936], [2.338, 2.895, 6.056], [4.867, 2.148, 15.917], [3.75, 6.988, 9.88], [7.362, 5.672, 10.369], [3.351, 7.867, 7.651], [0.69, 3.065, 5.923], [9.98, 10.101, 7.427], [4.397, 5.188, 6.166], [4.141, 0.588, 10.362], [5.783, 8.879, 9.065], [3.632, 4.247, 15.095], [5.934, 4.643, 5.963], [2.359, 10.478, 5.9], [3.961, 5.355, 7.734], [3.424, 9.337, 5.478], [2.252, 0.192, 7.532], [2.692, 1.472, 5.306], [4.458, 0.77, 8.74], [8.807, 7.499, 6.625], [10.143, 7.243, 7.488], [4.354, 6.725, 5.551], [0.969, 7.557, 12.484], [7.26, 10.271, 11.703], [6.804, 3.168, 10.195], [9.003, 0.622, 8.208], [7.481, 0.161, 7.778], [2.571, 5.22, 12.952], [3.912, 5.014, 23.286], [5.062, 3.263, 23.711], [8.388, 8.185, 16.404], [5.481, 9.893, 18.205], [0.173, 1.467, 19.269], [3.023, 8.162, 19.558], [10.312, 3.272, 23.715], [1.378, 3.077, 20.071], [7.679, 4.989, 18.026], [10.112, 4.696, 14.795], [2.62, 3.27, 23.662], [8.736, 9.914, 15.552], [5.383, 5.014, 21.897], [5.332, 1.436, 18.834], [6.701, 6.509, 20.09], [5.382, 8.516, 21.895], [10.309, 10.271, 23.71], [3.786, 3.462, 16.968], [7.867, 10.27, 23.66], [7.909, 8.519, 21.703], [5.384, 1.517, 21.892], [2.364, 4.971, 17.484], [2.618, 10.267, 23.657], [6.712, 10.144, 20.053], [3.816, 6.249, 19.669], [2.662, 1.522, 21.702], [7.553, 0.967, 17.606], [2.66, 8.521, 21.698], [2.624, 0.719, 14.531], [5.06, 10.266, 23.707], [5.057, 6.764, 23.71], [9.284, 6.987, 19.762], [3.408, 1.529, 19.597], [1.248, 10.272, 22.184], [8.357, 8.842, 19.617], [7.911, 5.018, 21.705], [10.308, 6.768, 23.711], [7.168, 8.628, 17.935], [7.866, 6.772, 23.661], [4.504, 8.076, 18.126], [6.501, 3.266, 22.185], [7.41, 1.618, 19.519], [1.251, 3.272, 22.187], [7.237, 2.165, 12.841], [3.932, 3.672, 19.335], [7.912, 1.522, 21.704], [1.461, 0.113, 20.013], [7.87, 3.27, 23.662], [5.52, 5.132, 19.225], [3.91, 8.515, 23.283], [9.161, 8.519, 23.288], [8.993, 3.264, 13.681], [6.497, 6.766, 22.186], [9.164, 5.018, 23.289], [2.616, 6.771, 23.653], [3.916, 1.516, 23.286], [10.447, 5.102, 18.564], [2.153, 4.888, 19.46], [6.499, 10.267, 22.185], [0.132, 8.521, 21.898], [3.926, 10.012, 19.57], [1.375, 6.774, 20.063], [9.146, 0.22, 19.754], [5.004, 5.137, 17.304], [9.164, 1.521, 23.289], [8.642, 4.979, 19.717], [0.134, 1.525, 21.899], [2.661, 5.016, 21.7], [1.246, 6.77, 22.182], [9.109, 2.888, 19.509], [10.285, 1.768, 13.564], [0.132, 5.02, 21.896], [6.649, 3.512, 20.07], [5.992, 3.722, 11.952], [8.164, 8.25, 10.393], [5.155, 6.054, 13.746], [1.856, 7.858, 17.904], [4.41, 0.658, 15.107], [3.495, 6.737, 16.903], [9.717, 8.731, 18.048], [2.631, 1.954, 17.866], [9.955, 4.634, 12.317], [0.654, 6.015, 13.659], [4.815, 9.972, 16.36], [10.332, 1.294, 17.321], [8.854, 1.072, 16.369], [7.625, 6.955, 12.714], [0.141, 7.136, 18.343], [1.631, 10.123, 12.067], [7.218, 4.592, 13.56], [5.63, 0.254, 13.774], [1.491, 1.092, 13.187], [9.278, 4.678, 16.695], [2.842, 6.76, 14.947]]}, "structure_after_r2SCAN": {"cell_angstrom": [10.5, 10.5, 29.0], "elements": "O O O O O Si Si Si Si O Si Si O O O O O O O O Si Si O O Si Si O O O O Si O O Si Si O O Si O O Si Si Si Si O Si O O O O O O Si Si O O O Si O O O O O Si O O O O O Si O O Hf O Hf Hf Hf Hf O O O O O O O O O O O Hf O O O O O O O O O O O O O O Hf Hf Hf O O O O O Hf Hf Hf O O O O O Hf Hf Hf Hf Hf Hf O Hf O Hf Hf O O O O O Hf Hf O O Hf O O O O In O O O Ti In O O O In O O Ti O Ti O O O Ti In O", "tags": "0110100111100100111001010110001111000011111110111000011100000000001110012211112111212112212221211212122112122121212112121221222211221111212221121111111111111111111111", "positions_angstrom": [[1.5, 6.109, 8.62], [2.174, 2.417, 12.477], [9.638, 9.433, 11.98], [9.453, 1.032, 5.293], [9.445, 6.495, 16.594], [4.208, 8.184, 6.298], [9.647, 2.476, 6.088], [6.565, 5.94, 13.85], [0.573, 8.724, 11.626], [3.965, 9.491, 10.734], [7.644, 4.179, 9.57], [3.072, 6.487, 8.487], [7.533, 4.379, 7.989], [9.964, 6.032, 10.039], [8.498, 3.562, 5.675], [2.8, 2.696, 7.612], [2.607, 1.288, 10.077], [1.292, 4.115, 10.632], [5.696, 7.538, 11.262], [9.347, 2.106, 7.651], [7.524, 4.675, 6.403], [10.235, 4.582, 10.718], [7.769, 8.031, 7.732], [3.967, 3.926, 11.183], [6.704, 9.218, 7.762], [0.235, 7.038, 9.025], [6.996, 6.57, 15.264], [3.265, 4.152, 5.528], [8.193, 6.123, 6.018], [9.105, 8.671, 5.492], [2.477, 3.796, 11.708], [8.344, 2.578, 15.523], [9.023, 0.229, 9.79], [6.268, 0.677, 12.464], [9.963, 10.041, 5.804], [0.976, 9.902, 5.285], [5.645, 8.907, 6.577], [2.952, 1.328, 8.477], [5.042, 1.248, 11.47], [9.155, 3.659, 9.959], [7.208, 7.001, 11.167], [4.767, 8.21, 10.148], [8.484, 9.65, 10.903], [3.41, 5.312, 14.134], [0.598, 8.327, 9.986], [2.338, 2.895, 6.056], [4.62, 1.892, 15.907], [3.736, 6.971, 9.88], [7.277, 5.578, 10.387], [3.351, 7.867, 7.651], [0.69, 3.065, 5.923], [9.98, 10.101, 7.427], [4.397, 5.188, 6.166], [4.089, 0.547, 10.345], [5.789, 8.864, 9.071], [3.36, 3.996, 15.026], [5.934, 4.643, 5.963], [2.359, 10.478, 5.9], [3.961, 5.355, 7.734], [3.424, 9.337, 5.478], [2.252, 0.192, 7.532], [2.692, 1.472, 5.306], [4.458, 0.77, 8.74], [8.807, 7.499, 6.625], [10.143, 7.243, 7.488], [4.354, 6.725, 5.551], [0.741, 7.421, 12.53], [7.128, 10.146, 11.607], [6.622, 3.09, 10.078], [9.003, 0.622, 8.208], [7.481, 0.161, 7.778], [2.374, 5.024, 12.854], [3.426, 4.709, 23.223], [4.576, 2.958, 23.648], [8.006, 7.948, 16.382], [5.016, 9.593, 18.144], [-0.33, 1.135, 19.257], [2.545, 7.893, 19.497], [9.826, 2.968, 23.652], [0.929, 2.746, 19.995], [7.303, 4.675, 17.953], [9.889, 4.493, 14.79], [2.134, 2.966, 23.599], [8.333, 9.673, 15.523], [4.896, 4.709, 21.834], [4.877, 1.15, 18.769], [6.212, 6.24, 20.031], [4.895, 8.211, 21.832], [9.822, 9.967, 23.647], [3.418, 3.16, 16.893], [7.38, 9.965, 23.597], [7.422, 8.215, 21.64], [4.897, 1.212, 21.829], [1.953, 4.631, 17.406], [2.131, 9.962, 23.594], [6.218, 9.838, 19.984], [3.323, 5.963, 19.597], [2.175, 1.218, 21.639], [7.126, 0.742, 17.535], [2.173, 8.216, 21.635], [2.422, 0.553, 14.516], [4.573, 9.961, 23.644], [4.57, 6.459, 23.647], [8.805, 6.668, 19.72], [2.941, 1.252, 19.521], [0.761, 9.968, 22.121], [7.862, 8.516, 19.573], [7.424, 4.714, 21.642], [9.822, 6.464, 23.648], [6.721, 8.358, 17.864], [7.379, 6.468, 23.598], [4.024, 7.807, 18.055], [6.014, 2.962, 22.122], [6.926, 1.321, 19.453], [0.764, 2.968, 22.124], [7.167, 1.998, 12.774], [3.466, 3.374, 19.311], [7.426, 1.217, 21.641], [0.968, -0.22, 19.96], [7.383, 2.965, 23.599], [5.033, 4.84, 19.229], [3.424, 8.21, 23.22], [8.674, 8.214, 23.225], [8.852, 3.091, 13.604], [6.01, 6.461, 22.123], [8.677, 4.714, 23.226], [2.13, 6.466, 23.59], [3.429, 1.211, 23.223], [10.046, 4.796, 18.541], [1.675, 4.579, 19.383], [6.012, 9.963, 22.122], [-0.355, 8.216, 21.835], [3.442, 9.735, 19.497], [0.9, 6.492, 20.009], [8.637, -0.094, 19.71], [4.592, 4.842, 17.302], [8.678, 1.217, 23.226], [8.201, 4.65, 19.659], [-0.353, 1.22, 21.836], [2.175, 4.711, 21.637], [0.759, 6.465, 22.119], [8.65, 2.578, 19.492], [10.166, 1.633, 13.456], [-0.355, 4.715, 21.833], [6.187, 3.221, 20.007], [5.81, 3.515, 11.864], [8.141, 8.115, 10.441], [4.901, 5.846, 13.704], [1.404, 7.541, 17.841], [4.212, 0.431, 15.029], [3.053, 6.406, 16.879], [9.274, 8.457, 18.05], [2.266, 1.652, 17.752], [9.844, 4.531, 12.303], [0.5, 5.842, 13.709], [4.513, 9.683, 16.241], [9.901, 0.997, 17.304], [8.44, 0.837, 16.314], [7.461, 6.788, 12.761], [-0.31, 6.858, 18.334], [1.551, 9.959, 12.04], [6.99, 4.396, 13.471], [5.529, 0.095, 13.744], [1.356, 0.942, 13.125], [8.91, 4.415, 16.628], [2.513, 6.47, 14.882]]}, "run_times": ["melt and quench of 2 cells with the learned potential PET-MAD, 64 runs (166 atoms): 2,006 to 6,057 s each on 4 vCPUs (AMD EPYC, Intel Xeon).", "r²SCAN relaxation, 127 runs (166 atoms): 87 to 971 s each on 16 vCPUs (AMD EPYC, Intel Xeon).", "HSE06 single point, 4 runs (166 atoms): 554 to 1,938 s each on 16 vCPUs (AMD EPYC, Intel Xeon)."]}